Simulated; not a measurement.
{"formula": "Ca5Ni3", "space_group": "I4/mcm", "property": "orbital make-up of the electronic states", "method": {"name": "r²SCAN, with Löwdin's projections of the states", "program": "our DFT code", "known_error": "In our tests on 61 crystals, our DFT code and VASP agreed within 0.05 eV on a centre and 1 point on a share nine times in ten, but another choice of orbitals often changes a share by 10 to 60% of itself, and typically moves a centre by 0.1 eV, or by 0.3 for an early metal's d and 0.7 for a metal's p."}, "notes": ["Our DFT code projects the states on free atoms' orbitals, made orthogonal by Löwdin's method, and our own script averages over energy, so counts and shares are approximate.", "A shell's centre is the mean energy of the middle 80% of its filled states, over all its element's atoms, and its marks are the means around their 10% and 90% points. Its count includes its share of the bonds, so a formally empty shell has one too.", "Energies are from the Fermi level, and states are counted down to −12 eV. A shell may have gaps between its marks, so its centre is a mean and needn't be a level. Weight in a distant band can pull a mark far out, and the centre too.", "Densities of states are of both spins, and are converged to about 5%, except beside narrow peaks and in dips. Those at the Fermi level are averaged over about 0.1 eV, so beside a steep edge they take in its tail.", "The rest of the states lies in shells that aren't named, such as most elements' outer s, or in no orbital, as between the atoms. Most metals' empty p shells aren't projected on, so their neighbours' counts and shares take in part of that weight.", "The empty d shell of Ca is projected on for the shares, and not for the counts.", "The d shell of Ca is wide enough to take in part of the neighbours' states, so its weight at the Fermi level can be too high."], "values": {"filled_shells": {"Ni 3d": {"electrons_per_atom": 9.2, "centre_eV": -1.29, "lower_mark_eV": -2.1, "upper_mark_eV": -0.8}}, "states_at_the_fermi_level_per_eV_per_atom": 0.61, "mean_states_per_eV_per_atom_in_ranges_from_the_fermi_level": {"−1.5 to 0 eV": 1.95, "−0.3 to 0 eV": 0.62, "0 to 0.3 eV": 0.63, "0 to 1.5 eV": 0.77}, "shares_at_the_fermi_level_percent": {"Ca 3d": 40, "Ni 3d": 24, "the rest": 36}, "states_at_the_fermi_level_per_eV_per_atom_of_its_element": {"Ca 3d": 0.39, "Ni 3d": 0.39}}, "structure": {"cell": {"a": 7.405, "c": 14.381}, "sites": [["Ca", "4c", 0, 0, 0], ["Ca", "16l", 0.1749, 0.6749, 0.1418], ["Ni", "4a", 0, 0, 0.25], ["Ni", "8h", 0.3916, 0.8916, 0]], "relaxed_in": "r²SCAN", "starting_structure": "a calculated one, made by putting other elements into a structure from the Materials Project or the Crystallography Open Database and relaxing it with the learned potential PET-OMat"}, "ground_state": {"method": "r²SCAN", "program": "our DFT code", "energy_above_hull_meV_per_atom": 93, "magnetic_order": "none"}, "notes_on_the_results": {"notes": ["Within 1.5 eV of the Fermi level the density of states, per eV and atom and averaged over about 0.1 eV, is highest (4.89) at −1.05 eV. It stays above half of that from −1.33 to −0.83 eV. Within 1.5 eV of the Fermi level it is lowest (0.41) at −0.40 eV."]}, "run_times": {"this_property": ["Our DFT code, r²SCAN single point with density of states, 2 runs (16 atoms, 6×6×6 k-mesh, 10×10×10 k-mesh for the density of states): 40 to 43 s each on 16 vCPUs (AMD EPYC).", "Of these, the runs added for the analysis of the shells (methods run: r²SCAN) used 11 vCPU-minutes.", "Of these, the runs added for the analysis of the Fermi level (methods run: r²SCAN) used 11 vCPU-minutes.", "A calculation may also rest on runs that weren't added for it."]}}